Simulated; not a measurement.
{"formula": "Sm2Si2O7", "space_group": "P2_1/c", "property": "band gap under pressure", "method": {"name": "r²SCAN, from cells of slightly less and more volume with the shape and atoms relaxed, at 0 K", "program": "our DFT code", "known_error": "In our tests of r²SCAN on nine mostly stiff crystals without moments, the gap's dE/d ln V was on average 1.0 eV from the measured one and its dE/dP 7 meV per GPa, though a soft crystal's error per GPa can be many times that; none of those tests used our PAW files with 4f in the core."}, "notes": ["With 4f held in the core, the band edges are those of the other electrons, and the real crystal may have a 4f level between them.", "The remaining notes are on the crystal's structure and ground state.", "The measured crystal that matches it was made under high pressure, and may be only metastable at normal pressure.", "Sm is calculated as trivalent, with its 4f electrons held in the core, so their moment and levels are left out. Its PAW file is pslibrary's, regenerated with an added f projector that was set by agreement with VASP.", "Sm's empty 4f level may really lie below the conduction band, and narrow the gap.", "The gap in r²SCAN is usually too narrow, unless a real 4f level lies inside it."], "values": {"gap_slope_with_pressure_meV_per_GPa": 19.9, "gap_slope_with_log_volume_eV": -2.22, "least_direct_gap_slope_with_log_volume_eV": -2.22, "hydrostatic_bulk_modulus_GPa": 111}, "structure": {"cell": {"a": 6.598, "b": 6.68, "c": 12.616, "beta": 107.96}, "sites": [["Sm", "4e", 0.029, 0.107, 0.3616], ["Sm", "4e", 0.355, 0.1832, 0.1565], ["Si", "4e", 0.2075, 0.5746, 0.3909], ["Si", "4e", 0.396, 0.6746, 0.085], ["O", "4e", 0.0026, 0.7198, 0.3339], ["O", "4e", 0.1617, 0.1084, 0.9621], ["O", "4e", 0.2234, 0.009, 0.5488], ["O", "4e", 0.2932, 0.5054, 0.2891], ["O", "4e", 0.2965, 0.6703, 0.654], ["O", "4e", 0.3772, 0.0863, 0.3424], ["O", "4e", 0.4051, 0.7148, 0.4691]], "relaxed_in": "r²SCAN", "starting_structure": "a measured one from the Crystallography Open Database"}, "ground_state": {"method": "r²SCAN", "program": "our DFT code", "energy_above_hull_meV_per_atom": 0, "band_gap_eV": 5.35, "magnetic_order_without_4f_moments": "none"}, "notes_on_the_results": {"notes": ["With 2% less and more volume (steps of 0.02 in ln V), and the shape and atoms relaxed, the pressure changes by +2.39 and −2.07 GPa, which is a bulk modulus of 111 GPa. Each 1% of volume changes a by 0.28%, b by 0.41% and c by 0.41%, and the angles too.", "The r²SCAN gap changes by +45 meV when squeezed and by −44 meV when stretched, so dE/d ln V is −2.22 eV and dE/dP is 19.9 meV per GPa.", "The gap stays direct, so the least direct gap has nearly the same slope."]}, "run_times": {"this_property": ["Our DFT code, r²SCAN relaxation in a fixed cell, 7 runs (44 atoms, 72 k-points): from 48 s (4 steps) to 1.7 min (5 steps) on 16 vCPUs (Intel Xeon), summing to 9.1 min.", "Our DFT code, r²SCAN single point with band energies, 3 runs (44 atoms, 24 k-points): from 28 s (bands at 38 k-points) to 32 s (bands at 36 k-points) on 16 vCPUs (Intel Xeon), summing to 91 s.", "Together these used 2.8 vCPU-hours."]}}